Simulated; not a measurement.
{"formula": "La2(SeO3)3", "space_group": "Pnma", "property": "point defect", "of": {"defect": "N on O's site", "site": ["O", "8d", 0.0745, 0.0403, 0.8508]}, "method": {"name": "r²SCAN supercell at one k-point, searched from several starting structures in PBEsol, corrected for its size, and set against HSE06's band edges", "program": "VASP 6.6.1, with our DFT code for the band edges and the permittivity, and pydefect 0.10.1 for the correction", "known_error": "Twenty-four acceptors' levels were 0.26 eV from measured ones on average, and mostly too deep; formation energies were 0.5 eV off for Schottky and Frenkel pairs, nearly all in halides, and a like calculation of neutral oxygen vacancies was 0.8 eV off."}, "notes": ["N₂ and O₂ are taken as no richer than at 1000 K and 1 bar, and all else is at 0 K.", "The remaining notes are on the crystal's structure and ground state.", "The gap in r²SCAN is typically 20 to 30% too narrow, by our tests."], "caution": "Some of these results are doubtful; see the notes after them.", "values": {"host_band_gap_eV": 5.05, "stable_charges": [3, 2, 1, -1], "further_charges_may_be_stable": true, "transition_levels": [{"charges": "+3/+2", "above_valence_band_eV": 0.51, "below_conduction_band_eV": 4.54}, {"charges": "+2/+1", "above_valence_band_eV": 1.02, "below_conduction_band_eV": 4.03}, {"charges": "+1/-1", "above_valence_band_eV": 1.9, "below_conduction_band_eV": 3.15}], "formation_energy_with_fermi_level_at_valence_band_top_eV": {"+3": 0.39, "+2": 0.9, "+1": 1.93, "-1": 5.73}, "formation_energy_with_fermi_level_in_mid_gap_eV": 3.2, "growth_for_these_energies": {"favours_the_defect": "most", "chemical_potentials_from_elements_at_0_K_eV": {"N": -1.03, "O": -1.63}, "in_equilibrium_with": ["N₂ gas at 1000 K and 1 bar", "elemental Se", "solid La₄O₄Se₃ from the Materials Project"]}, "unpaired_electrons": {"+3": 0, "+2": 1, "+1": 0, "-1": 0}}, "structure": {"cell": {"a": 8.476, "b": 14.327, "c": 7.1}, "sites": [["La", "8d", 0.1987, 0.0639, 0.1813], ["Se", "4c", 0.4572, 0.25, 0.408], ["Se", "8d", 0.0478, 0.1245, 0.68], ["O", "4c", 0.1565, 0.25, 0.0682], ["O", "8d", 0.0572, 0.6557, 0.7618], ["O", "8d", 0.0745, 0.0403, 0.8508], ["O", "8d", 0.1149, 0.575, 0.413], ["O", "8d", 0.2004, 0.0974, 0.534]], "relaxed_in": "r²SCAN", "starting_structure": "a measured one from the Crystallography Open Database"}, "ground_state": {"method": "r²SCAN", "program": "our DFT code", "energy_above_hull_meV_per_atom": 0, "magnetic_order": "none"}, "notes_on_the_results": {"notes": ["Charges from +3 to −1 were calculated, in a supercell of 112 atoms whose images lie 11.1 Å apart. There, at one mean-value k-point, away from Γ, VASP relaxed 21 defect structures with PBEsol, and then, with r²SCAN, the best at each charge that the defect held. A relaxation stops, often at its first step in the second functional, once it is predicted to gain under 4 meV more in the first or 8 meV in the second, and that gain is counted. One that runs out of steps may have up to 50 meV left. The size correction (after Kumagai and Oba) uses a static permittivity of 11.0 to 12.3 by axis. Of three sites it is on the one that is lowest at a charge of −1, by 0.15 and 0.23 eV in PBEsol. Its other charges were started only there, and on another site its levels may differ. Of the five sites that O has, only three were calculated.", "Aligned by the mean electrostatic potential, HSE06's valence-band top lies 0.59 eV below r²SCAN's, and its conduction-band bottom 0.42 eV above r²SCAN's, whose gap is 4.04 eV with the supercell's settings. Unless it is said below, a deep level stays put while those edges move, so its depth changes by that edge's shift.", "The level (+1/−1) takes more than one electron at once, but there the charge 0 lies 0.03 eV higher with its hole self-trapped (and its self-interaction taken out), so near that a negative U isn't shown.", "At a charge of −1, it has 1 Se at 1.72 Å and 2 La at 2.52 to 2.60 Å, where O had 1 Se at 1.73 Å and 2 La at 2.59 to 2.77 Å. At a charge of +1, it has 1 O at 1.30 Å and 1 Se at 1.78 Å, where O had 1 Se at 1.73 Å and 1 La at 2.59 Å (of which 1 La is now 2.90 Å away), and lies 1.0 Å off the site, and one O atom has moved 2.2 Å towards the defect's site. At a charge of +2, with one unpaired electron and 87% of the atoms' spin on one N and one O, it has 1 O at 1.27 Å and 1 La at 2.70 Å, where O had 1 Se at 1.73 Å and 1 La at 2.59 Å (of which 1 Se is now 2.03 Å away), and lies 0.9 Å off the site, and one O atom has moved 2.0 Å towards the defect's site. At a charge of +3, it has 1 O at 1.24 Å, where O had 1 Se at 1.73 Å and 1 La at 2.59 Å (of which 1 La is now 3.29 Å away and 1 Se is now 2.04 Å away), and lies 1.4 Å off the site, and one O atom has moved 2.4 Å towards the defect's site.", "The following capture's numbers are only for information, and aren't settled, since one of its two states is never stable. At a charge of 0 the defect can capture an electron from the conduction-band bottom, which frees 3.18 eV. The atoms then move, by 4.2 amu^½ Å in mass-weighted distance, and give 1.25 eV to phonons, so the emission peaks at 1.93 eV. Of that relaxation, 0.32 eV is the correction for the cell's size, mostly for the ions' polarisation beyond it. The motion and its forces are only those within the cell. By the forces that set off that motion, the phonons' mean energy is 46 meV, and so the Huang–Rhys factor is 27. That makes the band 0.57 eV wide at half its height in the cold, and 0.67 eV at 300 K. The two states' parabolas cross 0.74 eV up, which is the classical barrier to capture without light. Any error in HSE06's gap passes into these energies. This capture is at the level (0/−1), 1.87 eV above the valence-band top and 3.18 eV below the conduction-band bottom. That isn't among the levels above, since the state at a charge of 0 misses being stable by 0.03 eV where it comes nearest. In that state the hole traps itself. 60% of its orbital is on one N, with 13% on one O nearby. The N's bond to Se, of 1.72 Å, lengthens by 0.04 Å, and its 3 bonds to La, of 2.52 to 2.60 Å, lengthen by between 0.04 and 0.41 Å. The N moves 0.26 Å relative to those neighbours.", "Much of the conduction-band bottom lies on La, whose 4f levels r²SCAN misplaces, so the defect's levels are less sure than usual.", "With the Fermi level at the valence-band top, the formation energy is 3.86 eV at a charge of 0. By these runs that charge is never stable.", "The level (+3/+2) lies inside r²SCAN's own valence band, and would leave the gap if it moved with that edge to HSE06's. By this method, the last hole at a charge of +3 is bound hardly more deeply, if at all, than one that traps itself in the perfect crystal, which gains 0.65 eV with its self-interaction avoided. So it may belong or pass to the host, and that charge may not be stable. Only the nearest neighbours are listed, so longer bonds may be left out. HSE06 often makes so wide a gap too narrow, by a few tenths of an eV or, in the widest, by over 2 eV, so levels may lie further from one edge or both than is given, and one just inside the true gap may be missed. The edges' error also passes into the formation energies of charged states, and of those with a shallow or localised carrier.", "The remaining notes are on the crystal's structure and ground state.", "Learned potentials relaxed some other structures of this formula and put them higher, and DFT didn't calculate them, so one may still be lower."]}, "run_times": {"this_property": ["Our DFT code, r²SCAN single point (56 atoms, 12 k-points): 23 s on 4 vCPUs (AMD EPYC).", "Our DFT code, HSE06 single point with band energies (56 atoms, 8 k-points, bands at 1 k-point): 6.2 min on 32 vCPUs (AMD EPYC).", "Our DFT code, r²SCAN single point with band energies (56 atoms, 24 k-points, bands at 4 k-points): 18 s on 16 vCPUs (AMD EPYC).", "Our DFT code, r²SCAN DFPT Γ-point phonons, permittivity and Born charges with their ground state (56 atoms, 12 k-points, further k-points of its own for the field's response): 3.9 min on 16 vCPUs (AMD EPYC).", "pydefect, finite-size charge corrections, 29 runs: 2 to 6 s each on 4 vCPUs, summing to 73 s.", "Its runs, timed or not, include those on the perfect crystal, and any on an element, but not those behind its hull of competing phases."]}}